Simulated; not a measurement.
{"formula": "C17H19ClN2O", "space_group": "P-1", "property": "orbital make-up of the electronic states", "method": {"name": "r²SCAN+rVV10, with Löwdin's projections of the states", "program": "our DFT code", "known_error": "In our tests on 61 crystals, our DFT code and VASP agreed within 0.05 eV on a centre and 1 point on a share nine times in ten, but another choice of orbitals often changes a share by 10 to 60% of itself, and typically moves a centre by 0.1 eV, or by 0.3 for an early metal's d and 0.7 for a metal's p."}, "notes": ["Our DFT code projects the states on free atoms' orbitals, made orthogonal by Löwdin's method, and our own script averages over energy, so counts and shares are approximate.", "A shell's centre is the mean energy of the middle 80% of its filled states, over all its element's atoms, and its marks are the means around their 10% and 90% points. Its count includes its share of the bonds, so a formally empty shell has one too.", "What a shell has below the lowest energy that is counted, as in the 2s bands of N, O and F, is left out, so its count can be short.", "Energies are from the valence-band top, and states are counted down to −12 eV. A shell may have gaps between its marks, so its centre is a mean and needn't be a level. Weight in a distant band can pull a mark far out, and the centre too.", "The shares of the highest filled and the lowest empty state are means over any states that are degenerate with them. Those within 0.3 eV can differ, since a flatter band nearby can outweigh that state.", "The rest of the states lies in shells that aren't named, such as most elements' outer s, or in no orbital, as between the atoms."], "caution": "The crystal's structure or ground state is in some doubt; see the notes after the results.", "values": {"filled_shells": {"C 2p": {"electrons_per_atom": 2.8, "centre_eV": -4.82, "lower_mark_eV": -8.8, "upper_mark_eV": -1.5}, "H 1s": {"electrons_per_atom": 0.6, "centre_eV": -5.12, "lower_mark_eV": -8.9, "upper_mark_eV": -3.0}, "O 2p": {"electrons_per_atom": 4.6, "centre_eV": -4.93, "lower_mark_eV": -9.3, "upper_mark_eV": -1.2}, "N 2p": {"electrons_per_atom": 3.2, "centre_eV": -4.61, "lower_mark_eV": -9.1, "upper_mark_eV": -0.4}, "Cl 3p": {"electrons_per_atom": 5.1, "centre_eV": -3.66, "lower_mark_eV": -6.9, "upper_mark_eV": -1.8}}, "shares_within_0.3_eV_of_the_valence_band_top_percent": {"C 2p": 72, "O 2p": 16, "N 2p": 6, "H 1s": 3, "Cl 3p": 1, "the rest": 1}, "shares_within_0.3_eV_of_the_conduction_band_bottom_percent": {"C 2p": 47, "N 2p": 45, "O 2p": 4, "Cl 3p": 1, "the rest": 2}, "shares_of_the_highest_filled_state_percent": {"C 2p": 73, "O 2p": 16, "N 2p": 7, "H 1s": 3, "the rest": 1}, "shares_of_the_lowest_empty_state_percent": {"C 2p": 46, "N 2p": 46, "O 2p": 4, "Cl 3p": 1, "the rest": 3}}, "structure": {"cell": {"a": 6.848, "b": 9.167, "c": 12.255, "alpha": 95.59, "beta": 106.62, "gamma": 94.97}, "sites": [["C", "2i", 0.0221, 0.3034, 0.4913], ["C", "2i", 0.0173, 0.2521, 0.8405], ["C", "2i", 0.0356, 0.7025, 0.271], ["C", "2i", 0.0369, 0.8945, 0.1453], ["C", "2i", 0.1317, 0.8081, 0.3679], ["C", "2i", 0.14, 0.9972, 0.238], ["C", "2i", 0.1764, 0.7659, 0.4896], ["C", "2i", 0.1815, 0.951, 0.3475], ["C", "2i", 0.211, 0.1519, 0.2243], ["C", "2i", 0.2591, 0.9009, 0.5804], ["C", "2i", 0.2997, 0.5652, 0.0267], ["C", "2i", 0.3381, 0.657, 0.5089], ["C", "2i", 0.3595, 0.5184, 0.1355], ["C", "2i", 0.3649, 0.711, 0.0159], ["C", "2i", 0.4782, 0.6146, 0.2297], ["C", "2i", 0.4607, 0.2405, 0.7827], ["C", "2i", 0.483, 0.808, 0.1101], ["H", "2i", -0.0059, 0.9228, 0.0585], ["H", "2i", 0.0112, 0.6658, 0.5955], ["H", "2i", 0.088, 0.4886, 0.7973], ["H", "2i", 0.0908, 0.4017, 0.5518], ["H", "2i", 0.1341, 0.2238, 0.5006], ["H", "2i", 0.144, 0.1763, 0.137], ["H", "2i", 0.1506, 0.9829, 0.5715], ["H", "2i", 0.1711, 0.2335, 0.2831], ["H", "2i", 0.2561, 0.0337, 0.4204], ["H", "2i", 0.2871, 0.5568, 0.4478], ["H", "2i", 0.2814, 0.8661, 0.6655], ["H", "2i", 0.3099, 0.4056, 0.1434], ["H", "2i", 0.378, 0.1683, 0.2429], ["H", "2i", 0.3683, 0.6266, 0.5958], ["H", "2i", 0.4066, 0.954, 0.578], ["H", "2i", 0.3676, 0.1651, 0.7091], ["H", "2i", 0.4826, 0.7082, 0.5004], ["H", "2i", 0.4689, 0.0801, 0.9009], ["H", "2i", 0.4768, 0.4227, 0.6865], ["O", "2i", 0.0093, 0.4382, 0.7167], ["N", "2i", 0.1281, 0.342, 0.9398], ["N", "2i", 0.1798, 0.4749, 0.9278], ["Cl", "2i", 0.2969, 0.773, 0.8822]], "relaxed_in": "r²SCAN+rVV10", "starting_structure": "a measured one from the Crystallography Open Database"}, "ground_state": {"method": "r²SCAN+rVV10", "program": "our DFT code", "energy_above_hull_meV_per_atom": 214, "magnetic_order": "none"}, "notes_on_the_results": {"notes": ["The remaining notes are on the crystal's structure and ground state.", "Its volume ends 8% smaller than in the measured structure from which it began. The calculation leaves out thermal and zero-point expansion.", "In our tests on crystals of molecules, so narrow a gap in r²SCAN+rVV10 was typically 25 to 40% narrower than HSE06's, which may itself be too narrow."]}, "run_times": {"this_property": ["Our DFT code, r²SCAN+rVV10 single point with density of states (80 atoms, 36 k-points, 270-point k-mesh for the density of states): 2.9 min on 16 vCPUs (AMD EPYC)."]}}